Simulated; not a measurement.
{"formula": "NbRh4Pt2", "space_group": "P1", "property": "electric field gradients and quadrupole couplings", "method": {"name": "r²SCAN", "program": "dft", "known_error": "These runs use's own PAW data, which differ from the ground state's."}, "notes": ["The gradients are for atoms at rest. Vzz is the tensor's principal value of largest size. A coupling is the size of eQVzz/h, for the isotope's tabulated quadrupole moment Q (Stone, IAEA, INDC(NDS)-0833, 2021). A site's number counts its element's sites in the structure's order.", "Spin–orbit coupling is left out, which can move the gradients at and beside Pt. In our tests it moved some heavy elements' by next to nothing, and Bi's in Bi₂Se₃ by over half."], "caution": "Some of these results are doubtful; see the notes after them.", "structure": {"cell": {"a": 5.265, "b": 6.507, "c": 7.051, "alpha": 64.94, "beta": 70.92, "gamma": 75.85}, "sites": [["Nb", "1a", 0, 0, 0], ["Nb", "1a", 0.19, 0.7647, 0.5509], ["Rh", "1a", 0.1435, 0.5781, 0.2961], ["Rh", "1a", 0.289, 0.1393, 0.5779], ["Rh", "1a", 0.484, 0.904, 0.123], ["Rh", "1a", 0.6167, 0.4812, 0.4133], ["Rh", "1a", 0.7158, 0.8616, 0.4289], ["Rh", "1a", 0.7749, 0.0567, 0.6861], ["Rh", "1a", 0.8627, 0.4326, 0.7136], ["Rh", "1a", 0.9079, 0.6317, 0.9786], ["Pt", "1a", 0.0524, 0.1908, 0.2651], ["Pt", "1a", 0.3312, 0.3377, 0.832], ["Pt", "1a", 0.4286, 0.7145, 0.867], ["Pt", "1a", 0.5807, 0.2891, 0.1454]], "relaxed_in": "r²SCAN", "starting_structure": "a calculated one from the Alexandria database"}, "values": {"sites": {"Nb1": {"Vzz_1e21_V_per_m2": 1.81, "asymmetry": 0.91, "isotope": "93Nb", "quadrupole_coupling_size_MHz": 14.0, "highest_NQR_line_MHz": 2.17}, "Nb2": {"Vzz_1e21_V_per_m2": -1.73, "asymmetry": 0.78, "isotope": "93Nb", "quadrupole_coupling_size_MHz": 13.4, "highest_NQR_line_MHz": 2.11}, "Rh1": {"Vzz_1e21_V_per_m2": 1.49, "asymmetry": 0.45}, "Rh2": {"Vzz_1e21_V_per_m2": -1.97, "asymmetry": 0.51}, "Rh3": {"Vzz_1e21_V_per_m2": 2.2, "asymmetry": 0.8}, "Rh4": {"Vzz_1e21_V_per_m2": -2.31, "asymmetry": 0.67}, "Rh5": {"Vzz_1e21_V_per_m2": -1.93, "asymmetry": 0.42}, "Rh6": {"Vzz_1e21_V_per_m2": -2.19, "asymmetry": 0.64}, "Rh7": {"Vzz_1e21_V_per_m2": 1.06, "asymmetry": 0.7}, "Rh8": {"Vzz_1e21_V_per_m2": 2.85, "asymmetry": 0.77}, "Pt1": {"Vzz_1e21_V_per_m2": 5.13, "asymmetry": 0.92, "Vzz_axis": "at 84° to its shortest bond (to Rh)"}, "Pt2": {"Vzz_1e21_V_per_m2": -4.43, "asymmetry": 0.69, "Vzz_axis": "towards a neighbouring Pt"}, "Pt3": {"Vzz_1e21_V_per_m2": -4.1, "asymmetry": 0.56, "Vzz_axis": "towards a neighbouring Rh"}, "Pt4": {"Vzz_1e21_V_per_m2": 6.41, "asymmetry": 0.17, "Vzz_axis": "at 74° to its shortest bond (to Pt)"}}}, "ground_state": {"method": "r²SCAN", "program": "dft", "energy_above_hull_meV_per_atom": 71, "magnetic_order": "none"}, "notes_on_the_results": {"notes": ["By Löwdin's projections in the DFT code, Pt1's d orbitals hold 8.89 electrons, and dxy + dx²−y² − (dxz + dyz)/2 − dz² is −0.02, with z along the axis of Vzz; Pt2's d orbitals hold 8.88 electrons, and dxy + dx²−y² − (dxz + dyz)/2 − dz² is −0.02, with z along the axis of Vzz; Pt4's d orbitals hold 8.90 electrons, and dxy + dx²−y² − (dxz + dyz)/2 − dz² is +0.05, with z along the axis of Vzz. These counts move charge from anions to cations, so they compare only between sites with like neighbours, and to about 0.03 electron. A positive imbalance makes Vzz more positive, but uneven p orbitals, which aren't counted, often outweigh it.", "The gradient at Pt1, Pt2, Pt3 and Pt4 is what is left of large parts that cancel.", "At Nb1, Nb2, Rh1, Rh2, Rh3, Rh4, Rh5, Rh6, Rh7 and Rh8, a coarser mesh of k-points may change the gradient by up to a quarter, or by 0.04 × 10²¹ V/m² where it is small.", "We haven't compared a gradient at Pt1, Pt2, Pt3 and Pt4 with measurement, so the known error doesn't cover it.", "Where the asymmetry is near 1, Vzz's sign and axis say little."]}, "run_times": {"this_property": ["r²SCAN single point with electric field gradients (14 atoms, 972 k-points): 98 s on 16 vCPUs (Intel Xeon).", "r²SCAN single point with electric field gradients on a coarser k-mesh as a check (14 atoms, 490 k-points): 48 s on 16 vCPUs (Intel Xeon).", "r²SCAN single point (14 atoms, 490 k-points): 1.7 min on 16 vCPUs (Intel Xeon).", "Together these used 67 vCPU-minutes."]}}